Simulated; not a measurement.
{"formula": "BAs", "space_group": "F-43m", "property": "the thermal expansion, the Grüneisen parameter, and the volume and bulk modulus when warm", "method": {"name": "quasi-harmonic phonons, starting from the crystal as relaxed in r²SCAN", "program": "The DFT code; the learned potential PET-OMAD; the learned potential PET-MAD; the learned potential PET-OMat", "settings": {"functional": "PBEsol", "axes": false}, "run_in": "PBEsol", "by_quantity": ["bulk modulus: PBEsol, Reuss's bound at 300 K, on the crystal relaxed again in that", "Grüneisen parameter, linear thermal expansion: PBEsol, quasi-harmonic to first order, at 300 K, on the crystal relaxed again in that", "heat capacity: PBEsol, quasi-harmonic to first order, at constant pressure, with the electrons' part, if any, at 300 K, on the crystal relaxed again in that", "mean linear thermal expansion: PBEsol, quasi-harmonic to first order, on the crystal relaxed again in that"], "in_general": "Phonons at a few wavevectors are calculated with the crystal pulled and pushed, after relaxing it in the chosen functional. Grüneisen's relation gives the expansion, at the volume of 0 K. Further anharmonicity and magnetic disorder are left out. For 50 simple crystals at 300 K, PBEsol and r²SCAN were typically 5–10% off measurement, and one time in ten a quarter off (Adachi, 2009; Corruccini and Gniewek, 1961; others). The DFT code gives the forces and stresses. Our own scripts take the compliance and the phonons by finite differences, and sum over the modes. Learned potentials, on structures that they relaxed, usually guide the choice of wavevectors and swelling.", "caveats": ["Learned potentials only chose its wavevectors and screened its stability.", "This first-order formula was chosen here over the full quasi-harmonic one because it matched measured expansions better, and this crystal may have been among those compared."]}, "caution": "Some of these results are doubtful; see the notes after them.", "values": {"mean_linear_thermal_expansion_at_300_K_by_PBEsol_in_10⁻⁶/K": 4.2, "mean_linear_thermal_expansion_from_300_to_1000_K_by_PBEsol_in_10⁻⁶/K": 5.9, "mean_Grüneisen_parameter_at_300_K_by_PBEsol": 0.81, "thermal_pressure_coefficient_at_300_K_by_PBEsol_in_MPa/K": 1.71, "Reuss_bulk_modulus_at_300_K_by_PBEsol_in_GPa": "136.2 (and 140.5 at 0 K without vibrations)", "heat_capacity_at_constant_pressure_at_300_K_by_PBEsol_in_J/(K·mol_of_atoms)": 17.3, "volume_at_300_K_with_vibrations_by_PBEsol_in_Å³_per_atom": "13.67 (and 13.55 without them)", "mean_linear_thermal_expansion_at_300_K_in_the_full_quasi-harmonic_approximation_by_PBEsol_in_10⁻⁶/K": 4.2, "share_of_the_positive_part_of_the_expansion_at_300_K_that_modes_with_a_negative_Grüneisen_parameter_cancel_by_PBEsol_in_%": 0}, "structure": {"cell": {"a": 4.784}, "sites": [["B", "4a", 0, 0, 0], ["As", "4c", 0.25, 0.25, 0.25]], "relaxed_in": "r²SCAN", "starting_structure": "a measured one from the Crystallography Open Database"}, "notes_on_the_results": {"notes": ["Thermal expansion, quasi-harmonic to first order, in the DFT code with PBEsol, after relaxing the crystal again in that method, to 13.55 Å³ per atom. The phonons are frozen waves at 5 special wavevectors, in supercells of up to 8 atoms, with the crystal pulled and pushed by up to 0.8%. The wavevectors were chosen by the learned potentials PET-OMAD and PET-MAD, which give 4.1 and 5.3 × 10⁻⁶/K for the mean coefficient, on structures that the potentials relaxed and DFT didn't. In our tests such a set typically missed a denser one's mean coefficient by 1%, and one time in ten by 4%.", "At 300 K the mean linear coefficient is 4.2 × 10⁻⁶/K. The mean coefficient is 1.0 at 100 K, 2.7 at 200 K, 5.1 at 400 K, 5.6 at 500 K, 6.2 at 700 K, 6.5 at 1000 K and 6.6 at 1300 K, and averages 5.9 from 300 to 1000 K. The modes and the stiffness are kept as at 0 K, so a real crystal's coefficient usually rises further when hot.", "At 300 K the coefficient is the mean Grüneisen parameter, 0.81, times the heat capacity, 2.10 J/(K cm³), over three times the bulk modulus, 136.9 GPa by Reuss's bound, all at the volume that zero-point motion gives at 0 K. The first two multiply to the thermal pressure coefficient, by which the pressure rises at fixed volume: 1.71 MPa/K. The full quasi-harmonic approximation, which lets the crystal soften as it swells and here, as a simplification, takes each frequency as a straight line in the strain, gives 4.2 × 10⁻⁶/K, and in insulators tends to overshoot.", "The lower half of the modes, at 207 cm⁻¹ on average and with 94% of their kinetic energy on As, have a Grüneisen parameter of 0.59, and add 2.0 × 10⁻⁶/K to the mean coefficient. For the upper half (658 cm⁻¹, 94% on B) those are 1.26 and 2.2. In our test, a finer set of wavevectors typically moved such a parameter by under 0.1, but by up to 0.4, and a frequency by up to 6%. No mode at these wavevectors has a negative Grüneisen parameter.", "Zero-point motion changes the static crystal's volume by +0.76%, and warming to 300 K by a further +0.17%, which makes 13.67 Å³ per atom. That takes the bulk modulus from the static crystal's 140.5 GPa to 136.2. The heat capacity at 300 K is 17.2 J/(K·mol of atoms) at constant volume, and 17.3 at constant pressure.", "The calculated modes' frequencies follow, in cm⁻¹ at the volume of 0 K, with each one's Grüneisen parameter under an even pressure in brackets. At q = (1/4, 1/4, 1/4), which stands for 12.5% of the zone: 2 × 110 (0.16), 217 (1.16), 2 × 668 (1.12), 692 (1.10). At q = (1/2, 0, 0), which stands for 12.5% of the zone: 2 × 148 (0.40), 226 (1.04), 2 × 646 (1.25), 705 (1.07). At q = (3/4, 1/4, 1/4), which stands for 37.5% of the zone: 173 (0.10), 221 (0.64), 278 (0.98), 626 (1.32), 635 (1.33), 700 (1.23). At q = (1/2, 1/2, 0), which stands for 25.0% of the zone: 160 (0.16), 217 (0.75), 253 (1.00), 635 (1.24), 645 (1.25), 691 (1.29). At W, which stands for 12.5% of the zone: 220 (0.49), 252 (0.48), 261 (1.10), 613 (1.28), 623 (1.47), 696 (1.34). Here q is in the reciprocal axes of the conventional cell.", "In DFT the crystal is stable at the wavevectors that were calculated, near the volume that zero-point motion gives it, and hasn't been tested elsewhere. It is stable throughout the zone in the learned potentials PET-OMAD, PET-MAD and PET-OMat, on structures that the potentials relaxed and DFT didn't. Left out are defects, melting and other changes of phase, and any anharmonicity beyond the modes' shift with strain."], "on_the_method": {"caveats": ["The wavevectors were chosen by the learned potentials PET-OMAD and PET-MAD, which give 4.1 and 5.3 × 10⁻⁶/K for the mean coefficient, on structures that the potentials relaxed and DFT didn't. In our tests such a set typically missed a denser one's mean coefficient by 1%, and one time in ten by 4%.", "For the upper half (658 cm⁻¹, 94% on B) those are 1.26 and 2.2. In our test, a finer set of wavevectors typically moved such a parameter by under 0.1, but by up to 0.4, and a frequency by up to 6%."]}}, "run_times": {"this_calculation": ["PBEsol single point, 28 runs: from 1 s (2 atoms, 7×7×7 k-mesh) to 24 s (8 atoms, 210 k-points) on 4 vCPUs (Intel Xeon), summing to 3.6 min.", "PBEsol relaxation (2 atoms, 7×7×7 k-mesh, 4 steps): 2 s on 4 vCPUs (Intel Xeon).", "The learned potential PET-OMAD, relaxation, and quasi-harmonic phonons in supercells (2-atom unit cell): 27 s on 4 vCPUs (AMD EPYC).", "The learned potential PET-MAD, relaxation, and quasi-harmonic phonons in supercells (2-atom unit cell): 32 s on 4 vCPUs (AMD EPYC).", "The learned potential PET-OMat, relaxation, and quasi-harmonic phonons in supercells (2-atom unit cell): 26 s on 4 vCPUs (AMD EPYC).", "Together these used 20 vCPU-minutes."]}}